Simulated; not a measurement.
{"formula": "CdSnSb2", "space_group": "I-42d", "property": "phonon spectrum", "method": {"name": "harmonic phonons by finite displacements in r²SCAN+rVV10", "program": "The DFT code for the forces and phonopy 4.13 for the interpolation, with our own scripts for the force constants and sums", "known_error": "In our tests on crystals that r²SCAN makes metals without moments, the entropy at 298 K was typically 2% from the measured one and at worst 13% too low (13 crystals), the highest optical frequency at Γ, without any longitudinal shift, typically 4% and at worst 14% (14), and the zone's boundary wasn't tested."}, "notes": ["The force constants are from frozen waves at 4 distinct wavevectors, on a superlattice that is at least 13 Å across.", "The electrons are smeared by 0.15 eV, which weakens any anomaly that comes from the Fermi surface.", "The sums over the modes are given whether or not the crystal survives to each temperature, and leave out anharmonicity, thermal expansion and the electrons' part.", "The k-points can move a metal's low modes far: in our tests a denser mesh raised one by half in one metal, and made a large imaginary one real in another.", "An instability that the Fermi surface causes between the calculated wavevectors could be missed, as could a weak one to a uniform strain.", "The Debye temperature is that of a Debye spectrum with the same mean frequency, and can lie far from the usual one, which rests on the sound waves.", "The dispersion's lines are in the reciprocal axes of the conventional cell, and run from Γ up to the wave that doubles the primitive cell. A point with * is interpolated, which is least sure for the lowest branches, and can make a real mode imaginary.", "Wavevectors q are in the reciprocal axes of the conventional cell.", "The values leave out spin–orbit coupling."], "caution": "Some of these results are doubtful; see the notes after them.", "structure": {"cell": {"a": 6.531, "c": 12.904}, "sites": [["Cd", "4a", 0, 0, 0], ["Sn", "4b", 0, 0, 0.5], ["Sb", "8d", 0.2481, 0.25, 0.125]], "relaxed_in": "r²SCAN+rVV10", "starting_structure": "a calculated one from the Materials Project"}, "values": {"has_imaginary_modes": false, "highest_frequency_cm-1": 185, "optical_frequencies_at_gamma_cm-1": [32, 32, 50, 55, 57, 57, 123, 123, 130, 131, 141, 142, 159, 159, 164, 177, 177, 177, 182, 183, 183], "frequencies_at_zone_boundary_cm-1": {"q = (1/2, 1/2, 0)": [28, 28, 31, 31, 38, 38, 55, 55, 100, 100, 121, 121, 146, 146, 151, 151, 162, 162, 179, 179, 180, 180, 183, 183], "q = (0, 0, 1)": [30, 30, 36, 36, 38, 38, 39, 39, 82, 82, 134, 134, 143, 143, 158, 158, 161, 161, 181, 181, 181, 181, 182, 182], "q = (1/2, 0, 1/2)": [35, 36, 40, 44, 46, 50, 57, 60, 83, 87, 111, 116, 139, 141, 152, 159, 161, 162, 174, 176, 182, 182, 185, 185]}, "dispersion_cm-1": {"(ζ, 0, 0)": {"ζ = 0": [0, 0, 0, 32, 32, 50, 55, 57, 57, 123, 123, 130, 131, 141, 142, 159, 159, 164, 177, 177, 177, 182, 183, 183], "ζ = 1/4*": [21, 27, 36, 37, 41, 46, 53, 58, 60, 113, 115, 134, 135, 140, 140, 159, 160, 164, 175, 177, 179, 181, 184, 185], "ζ = 1/2*": [34, 38, 39, 40, 45, 56, 56, 57, 80, 97, 100, 126, 129, 148, 149, 159, 161, 162, 174, 176, 182, 182, 185, 185], "ζ = 3/4*": [34, 35, 39, 39, 43, 44, 46, 47, 85, 86, 113, 130, 135, 152, 156, 159, 159, 162, 176, 178, 182, 182, 183, 184], "ζ = 1": [30, 30, 36, 36, 38, 38, 39, 39, 82, 82, 134, 134, 143, 143, 158, 158, 161, 161, 181, 181, 181, 181, 182, 182]}, "(ζ, ζ, 0)": {"ζ = 0": [0, 0, 0, 32, 32, 50, 55, 57, 57, 123, 123, 130, 131, 141, 142, 159, 159, 164, 177, 177, 177, 182, 183, 183], "ζ = 1/8*": [16, 17, 31, 33, 37, 47, 52, 57, 59, 117, 119, 136, 136, 138, 139, 159, 160, 164, 176, 176, 179, 181, 183, 184], "ζ = 1/4*": [27, 32, 35, 35, 42, 53, 54, 57, 59, 114, 116, 128, 136, 142, 144, 158, 161, 162, 176, 177, 180, 181, 184, 185], "ζ = 3/8*": [31, 31, 34, 37, 40, 41, 49, 57, 81, 114, 118, 119, 138, 147, 149, 156, 160, 162, 177, 178, 180, 182, 183, 184], "ζ = 1/2": [28, 28, 31, 31, 38, 38, 55, 55, 100, 100, 121, 121, 146, 146, 151, 151, 162, 162, 179, 179, 180, 180, 183, 183]}, "(0, 0, ζ)": {"ζ = 0": [0, 0, 0, 32, 32, 50, 55, 57, 57, 123, 123, 130, 131, 141, 142, 159, 159, 164, 177, 177, 177, 182, 183, 183], "ζ = 1/4*": [8, 8, 21, 33, 33, 49, 52, 55, 55, 125, 125, 130, 132, 132, 151, 159, 159, 164, 177, 177, 177, 182, 183, 183], "ζ = 1/2*": [17, 17, 35, 35, 41, 46, 46, 49, 49, 116, 129, 129, 136, 137, 157, 159, 159, 164, 178, 178, 178, 182, 183, 183], "ζ = 3/4*": [26, 26, 34, 34, 40, 40, 43, 43, 63, 100, 133, 133, 140, 142, 158, 158, 159, 162, 179, 179, 179, 182, 183, 183], "ζ = 1": [30, 30, 36, 36, 38, 38, 39, 39, 82, 82, 134, 134, 143, 143, 158, 158, 161, 161, 181, 181, 181, 181, 182, 182]}}, "density_of_states": {"bin_width_cm-1": 10, "percent_of_modes": [0, 0, 2, 14, 9, 8, 1, 1, 1, 2, 3, 6, 2, 3, 7, 8, 8, 9, 16]}, "mean_frequency_cm-1": 114, "mean_frequency_by_element_cm-1": {"Cd": 96, "Sn": 124, "Sb": 119}, "debye_temperature_of_the_mean_frequency_K": 219, "widest_gap_cm-1": 10, "branch_groups": [{"branches": 18, "range_cm-1": [0, 164], "kinetic_energy_percent": {"Sb": 50, "Cd": 33, "Sn": 17}}, {"branches": 6, "range_cm-1": [174, 185], "kinetic_energy_percent": {"Sn": 49, "Sb": 49}}], "zero_point_energy_meV_per_atom": 21.3, "vibrational_free_energy_meV_per_atom": {"50 K": 19, "100 K": 12, "200 K": -18, "298 K": -59, "600 K": -228, "1000 K": -513}, "vibrational_entropy_J_per_K_mol_atoms": {"50 K": 9.2, "100 K": 20.2, "200 K": 35.2, "298 K": 44.7, "600 K": 61.9, "1000 K": 74.6}, "isochoric_heat_capacity_J_per_K_mol_atoms": {"50 K": 11.9, "100 K": 19.4, "200 K": 23.3, "298 K": 24.2, "600 K": 24.7, "1000 K": 24.9}, "isochoric_specific_heat_at_298_K_J_per_g_K": 0.204, "mean_on_site_force_constant_N_per_m": {"Cd": 80, "Sn": 134, "Sb": 124}, "rms_displacement_along_one_axis_at_298_K_Å": {"Cd": 0.152, "Sn": 0.122, "Sb": 0.125}, "rms_displacement_along_one_axis_at_0_K_Å": {"Cd": 0.048, "Sn": 0.042, "Sb": 0.042}, "rms_displacement_by_axis_at_298_K_Å": {"Cd": {"c": 0.152, "perpendicular to c": 0.151}, "Sn": {"c": 0.118, "perpendicular to c": 0.124}, "Sb": {"c": 0.126, "perpendicular to c": 0.125}}}, "ground_state": {"method": "r²SCAN+rVV10", "program": "dft", "energy_above_hull_meV_per_atom": 0, "magnetic_order": "none"}, "notes_on_the_results": {"notes": ["The zone's boundary is listed only where a wave doubles the cell. The softest mode there has 46% of its kinetic energy on Sb, 40% on Cd and 14% on Sn. Cd moves furthest.", "It's calculated as a metal, without LO–TO splitting, so if the real crystal has a gap, the top of each band of modes may be too low.", "The remaining notes are on the crystal's structure and ground state.", "The ground state's bands, in r²SCAN+rVV10, touch or overlap only slightly, and that functional can close a real gap."]}, "run_times": {"this_property": ["r²SCAN+rVV10 single point (8 atoms, 8×8×8 k-mesh): 41 s on 4 vCPUs (AMD EPYC).", "r²SCAN+rVV10 single point, 31 runs: from 34 s (8 atoms, 8×8×8 k-mesh) to 1.9 min (16 atoms, 256 k-points) on 16 vCPUs (AMD EPYC), summing to 39 min.", "phonopy, phonon spectrum and thermal properties from given force constants (8 atoms): 2 s on 4 vCPUs (Intel Xeon).", "phonopy, phonon density of states from given force constants (8 atoms): 2 s on 4 vCPUs (Intel Xeon).", "phonopy, phonon dispersion from given force constants (8 atoms): 2 s on 4 vCPUs (Intel Xeon).", "Together these used 11 vCPU-hours."]}}